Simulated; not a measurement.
{"formula": "Ba2Si5N8", "space_group": "Pmn2_1", "property": "phonon spectrum", "method": {"name": "harmonic phonons by finite displacements in r²SCAN", "program": "The DFT code for the forces and phonopy 4.13 for the interpolation, with our own scripts for the force constants and sums", "known_error": "In our tests of r²SCAN on insulators without moments, the highest optical frequency at Γ, without any longitudinal shift, was typically 1.3% from the measured one (91 crystals) and the entropy at 298 K 1.2% (62), with nine in ten within about 6 and 4%, but one soft polar mode was 30% too low."}, "notes": ["The force constants are from frozen waves at 8 distinct wavevectors, on a superlattice that is at least 11 Å across.", "The LO–TO splitting is from Born charges and ε∞ found by perturbation theory with r²SCAN.", "The optical frequencies at Γ are without the shift of the longitudinal modes.", "The sums over the modes are given whether or not the crystal survives to each temperature, and leave out anharmonicity and thermal expansion.", "An instability between the calculated wavevectors could be missed, as could a weak one to a uniform strain.", "The Debye temperature is that of a Debye spectrum with the same mean frequency, and can lie far from the usual one, which rests on the sound waves.", "The dispersion's lines are in the reciprocal axes of the conventional cell, and run from Γ up to the wave that doubles the primitive cell. A point with * is interpolated, which is least sure for the lowest branches, and can make a real mode imaginary. At ζ = 0 the longitudinal modes have their shift for that direction.", "Wavevectors q are in the reciprocal axes of the conventional cell.", "The remaining notes are on the crystal's structure and ground state.", "The gap in r²SCAN is typically 20 to 30% too narrow, by our tests."], "values": {"has_imaginary_modes": false, "highest_frequency_cm-1": 1169, "optical_frequencies_at_gamma_cm-1": [81, 83, 86, 102, 110, 115, 119, 133, 133, 136, 136, 166, 167, 185, 217, 217, 237, 239, 253, 282, 284, 295, 299, 311, 321, 328, 334, 346, 346, 356, 362, 373, 381, 386, 389, 392, 404, 416, 426, 427, 446, 465, 473, 476, 480, 493, 508, 544, 552, 570, 572, 594, 627, 629, 640, 674, 683, 697, 698, 703, 724, 730, 730, 739, 763, 769, 770, 771, 775, 779, 822, 852, 856, 861, 861, 892, 895, 935, 958, 990, 992, 1010, 1048, 1074, 1105, 1120, 1146], "highest_longitudinal_frequency_at_gamma_cm-1": 1169, "frequencies_at_zone_boundary_cm-1": {"q = (0, 1/2, 0)": [63, 70, 78, 86, 94, 104, 110, 117, 121, 124, 130, 138, 140, 156, 180, 182, 188, 211, 222, 230, 231, 244, 245, 279, 283, 285, 285, 300, 300, 305, 341, 357, 365, 372, 375, 386, 391, 409, 410, 419, 423, 436, 441, 458, 459, 461, 469, 485, 510, 517, 528, 541, 561, 567, 610, 614, 629, 642, 675, 691, 698, 704, 710, 719, 730, 737, 752, 767, 767, 770, 771, 775, 781, 822, 849, 858, 858, 876, 897, 899, 940, 965, 990, 991, 1038, 1073, 1088, 1109, 1157, 1161], "q = (0, 0, 1/2)": [67, 67, 70, 70, 94, 94, 110, 110, 116, 116, 127, 127, 159, 159, 177, 177, 188, 188, 218, 218, 252, 252, 262, 262, 291, 291, 319, 319, 331, 331, 351, 351, 352, 352, 387, 387, 390, 390, 401, 401, 415, 415, 444, 444, 466, 466, 489, 489, 497, 497, 567, 567, 588, 588, 601, 601, 617, 617, 681, 681, 698, 698, 716, 716, 734, 734, 754, 754, 770, 770, 776, 776, 832, 832, 859, 859, 860, 860, 900, 900, 956, 956, 991, 991, 1026, 1026, 1110, 1110, 1135, 1135], "q = (1/2, 1/2, 0)": [72, 72, 96, 96, 101, 101, 115, 115, 129, 129, 134, 134, 196, 196, 208, 208, 215, 215, 248, 248, 259, 259, 291, 291, 314, 314, 319, 319, 334, 334, 349, 349, 352, 352, 372, 372, 418, 418, 432, 432, 439, 439, 464, 464, 475, 475, 480, 480, 508, 508, 538, 538, 548, 548, 577, 577, 595, 595, 622, 622, 696, 696, 723, 723, 751, 751, 760, 760, 774, 774, 808, 808, 818, 818, 864, 864, 886, 886, 889, 889, 945, 945, 1017, 1017, 1046, 1046, 1088, 1088, 1132, 1132], "q = (1/2, 0, 0)": [73, 73, 93, 93, 95, 95, 112, 112, 125, 125, 137, 137, 192, 192, 194, 194, 200, 200, 238, 238, 286, 286, 303, 303, 310, 310, 332, 332, 342, 342, 356, 356, 370, 370, 383, 383, 388, 388, 430, 430, 436, 436, 446, 446, 463, 463, 472, 472, 502, 502, 544, 544, 566, 566, 593, 593, 604, 604, 629, 629, 685, 685, 709, 709, 754, 754, 755, 755, 766, 766, 809, 809, 817, 817, 876, 876, 886, 886, 918, 918, 942, 942, 998, 998, 1038, 1038, 1088, 1088, 1126, 1126], "q = (1/2, 0, 1/2)": [78, 78, 94, 94, 101, 101, 113, 113, 124, 124, 125, 125, 172, 172, 198, 198, 211, 211, 244, 244, 270, 270, 289, 289, 319, 319, 324, 324, 346, 346, 361, 361, 379, 379, 394, 394, 411, 411, 422, 422, 429, 429, 441, 441, 460, 460, 483, 483, 488, 488, 539, 539, 576, 576, 586, 586, 609, 609, 626, 626, 687, 687, 704, 704, 751, 751, 759, 759, 765, 765, 805, 805, 822, 822, 874, 874, 880, 880, 926, 926, 941, 941, 1003, 1003, 1023, 1023, 1101, 1101, 1122, 1122], "q = (0, 1/2, 1/2)": [79, 79, 80, 80, 105, 105, 113, 113, 116, 116, 127, 127, 166, 166, 184, 184, 192, 192, 217, 217, 240, 240, 271, 271, 273, 273, 302, 302, 318, 318, 337, 337, 362, 362, 386, 386, 405, 405, 414, 414, 414, 414, 443, 443, 456, 456, 471, 471, 520, 520, 545, 545, 599, 599, 605, 605, 624, 624, 657, 657, 699, 699, 716, 716, 751, 751, 753, 753, 770, 770, 777, 777, 817, 817, 844, 844, 859, 859, 899, 899, 954, 954, 990, 990, 1046, 1046, 1116, 1116, 1145, 1145], "q = (1/2, 1/2, 1/2)": [81, 81, 99, 99, 101, 101, 117, 117, 125, 125, 131, 131, 189, 189, 214, 214, 233, 233, 244, 244, 266, 266, 272, 272, 279, 279, 304, 304, 330, 330, 362, 362, 389, 389, 396, 396, 419, 419, 431, 431, 442, 442, 447, 447, 455, 455, 485, 485, 510, 510, 540, 540, 549, 549, 574, 574, 600, 600, 624, 624, 692, 692, 716, 716, 749, 749, 760, 760, 780, 780, 805, 805, 821, 821, 871, 871, 878, 878, 891, 891, 945, 945, 1022, 1022, 1034, 1034, 1100, 1100, 1126, 1126]}, "dispersion_cm-1": {"(ζ, 0, 0)": {"ζ = 0": [0, 0, 0, 81, 83, 85, 102, 110, 115, 119, 133, 136, 136, 150, 166, 167, 185, 217, 217, 237, 253, 263, 282, 284, 295, 299, 311, 321, 328, 334, 346, 347, 356, 362, 373, 382, 386, 391, 392, 404, 416, 426, 427, 445, 465, 473, 480, 493, 507, 508, 544, 552, 570, 572, 594, 627, 629, 640, 674, 683, 697, 698, 709, 724, 730, 730, 739, 763, 769, 770, 775, 779, 822, 852, 856, 860, 861, 892, 895, 906, 935, 958, 992, 1010, 1018, 1048, 1074, 1105, 1120, 1146], "ζ = 1/4*": [56, 60, 80, 89, 92, 93, 103, 116, 117, 118, 131, 140, 152, 167, 184, 188, 202, 214, 220, 241, 272, 275, 287, 302, 304, 309, 320, 326, 327, 342, 344, 347, 363, 364, 377, 381, 386, 397, 411, 413, 424, 427, 429, 454, 459, 475, 482, 484, 492, 516, 517, 554, 566, 591, 596, 606, 616, 625, 644, 656, 687, 695, 708, 720, 736, 743, 745, 762, 768, 773, 788, 790, 819, 838, 860, 877, 877, 889, 906, 911, 936, 953, 994, 1004, 1026, 1046, 1077, 1100, 1119, 1139], "ζ = 1/2": [73, 73, 93, 93, 95, 95, 112, 112, 125, 125, 137, 137, 192, 192, 194, 194, 200, 200, 238, 238, 286, 286, 303, 303, 310, 310, 332, 332, 342, 342, 356, 356, 370, 370, 383, 383, 388, 388, 430, 430, 436, 436, 446, 446, 463, 463, 472, 472, 502, 502, 544, 544, 566, 566, 593, 593, 604, 604, 629, 629, 685, 685, 709, 709, 754, 754, 755, 755, 766, 766, 809, 809, 817, 817, 876, 876, 886, 886, 918, 918, 942, 942, 998, 998, 1038, 1038, 1088, 1088, 1126, 1126]}, "(0, ζ, 0)": {"ζ = 0": [0, 0, 0, 81, 84, 85, 102, 110, 115, 119, 133, 133, 136, 138, 167, 184, 185, 217, 217, 237, 239, 253, 282, 284, 295, 299, 311, 321, 328, 334, 346, 347, 356, 362, 373, 381, 388, 389, 392, 404, 416, 427, 428, 446, 465, 476, 476, 493, 508, 511, 544, 556, 570, 572, 595, 627, 629, 640, 674, 685, 697, 698, 703, 726, 730, 730, 745, 763, 769, 770, 771, 775, 779, 822, 855, 856, 861, 892, 895, 903, 935, 984, 990, 992, 1010, 1074, 1090, 1111, 1146, 1169], "ζ = 1/4*": [50, 51, 75, 83, 86, 93, 108, 108, 117, 120, 132, 135, 137, 144, 167, 190, 195, 207, 215, 225, 241, 254, 257, 271, 282, 288, 305, 311, 325, 331, 347, 359, 364, 367, 373, 374, 384, 396, 399, 402, 425, 429, 439, 454, 463, 469, 477, 489, 500, 521, 534, 545, 570, 572, 592, 628, 629, 642, 673, 686, 697, 703, 703, 723, 730, 734, 750, 765, 768, 770, 771, 775, 780, 822, 852, 857, 860, 884, 895, 900, 939, 973, 990, 991, 1026, 1074, 1089, 1110, 1150, 1167], "ζ = 1/2": [63, 70, 78, 86, 94, 104, 110, 117, 121, 124, 130, 138, 140, 156, 180, 182, 188, 211, 222, 230, 231, 244, 245, 279, 283, 285, 285, 300, 300, 305, 341, 357, 365, 372, 375, 386, 391, 409, 410, 419, 423, 436, 441, 458, 459, 461, 469, 485, 510, 517, 528, 541, 561, 567, 610, 614, 629, 642, 675, 691, 698, 704, 710, 719, 730, 737, 752, 767, 767, 770, 771, 775, 781, 822, 849, 858, 858, 876, 897, 899, 940, 965, 990, 991, 1038, 1073, 1088, 1109, 1157, 1161]}, "(0, 0, ζ)": {"ζ = 0": [0, 0, 0, 83, 83, 85, 102, 110, 117, 119, 133, 133, 136, 154, 166, 167, 185, 217, 219, 237, 239, 253, 282, 287, 299, 308, 311, 321, 332, 334, 346, 347, 356, 362, 373, 381, 386, 389, 392, 404, 419, 426, 427, 445, 465, 473, 476, 480, 495, 538, 544, 552, 572, 572, 594, 627, 629, 645, 675, 683, 697, 700, 703, 724, 730, 730, 739, 769, 770, 771, 775, 779, 817, 852, 855, 856, 861, 861, 895, 903, 952, 958, 990, 992, 1010, 1048, 1105, 1112, 1120, 1146], "ζ = 1/4*": [40, 42, 64, 81, 85, 88, 104, 112, 116, 118, 127, 133, 141, 166, 167, 168, 186, 203, 206, 240, 243, 257, 276, 283, 289, 297, 321, 322, 324, 332, 334, 351, 353, 362, 374, 384, 390, 396, 397, 400, 427, 427, 429, 444, 463, 467, 473, 488, 495, 524, 552, 563, 574, 581, 601, 615, 620, 635, 677, 683, 697, 700, 709, 721, 730, 738, 738, 765, 770, 771, 776, 778, 822, 844, 856, 857, 860, 862, 897, 903, 953, 958, 990, 991, 1014, 1041, 1107, 1112, 1125, 1143], "ζ = 1/2": [67, 67, 70, 70, 94, 94, 110, 110, 116, 116, 127, 127, 159, 159, 177, 177, 188, 188, 218, 218, 252, 252, 262, 262, 291, 291, 319, 319, 331, 331, 351, 351, 352, 352, 387, 387, 390, 390, 401, 401, 415, 415, 444, 444, 466, 466, 489, 489, 497, 497, 567, 567, 588, 588, 601, 601, 617, 617, 681, 681, 698, 698, 716, 716, 734, 734, 754, 754, 770, 770, 776, 776, 832, 832, 859, 859, 860, 860, 900, 900, 956, 956, 991, 991, 1026, 1026, 1110, 1110, 1135, 1135]}}, "density_of_states": {"bin_width_cm-1": 100, "percent_of_modes": [6, 12, 11, 13, 13, 7, 7, 11, 8, 4, 4, 3]}, "mean_frequency_cm-1": 517, "mean_frequency_by_element_cm-1": {"Ba": 113, "Si": 528, "N": 611}, "debye_temperature_of_the_mean_frequency_K": 992, "widest_gap_cm-1": 9, "branch_groups": [{"branches": 80, "range_cm-1": [0, 926], "kinetic_energy_percent": {"N": 50, "Si": 35, "Ba": 15}}, {"branches": 10, "range_cm-1": [935, 1169], "kinetic_energy_percent": {"N": 82, "Si": 18}}], "zero_point_energy_meV_per_atom": 96.2, "vibrational_free_energy_meV_per_atom": {"50 K": 96, "100 K": 95, "200 K": 89, "298 K": 77, "600 K": 11, "1000 K": -127}, "vibrational_entropy_J_per_K_mol_atoms": {"50 K": 0.9, "100 K": 3.3, "200 K": 8.8, "298 K": 14.1, "600 K": 27.1, "1000 K": 38.7}, "isochoric_heat_capacity_J_per_K_mol_atoms": {"50 K": 2.0, "100 K": 5.2, "200 K": 11.1, "298 K": 15.4, "600 K": 21.4, "1000 K": 23.5}, "isochoric_specific_heat_at_298_K_J_per_g_K": 0.438, "mean_on_site_force_constant_N_per_m": {"Ba": 121, "Si": 552, "N": 378}, "rms_displacement_along_one_axis_at_298_K_Å": {"Ba": 0.074, "Si": 0.052, "N": 0.068}, "rms_displacement_along_one_axis_at_0_K_Å": {"Ba": 0.035, "Si": 0.038, "N": 0.052}, "rms_displacement_by_axis_at_298_K_Å": {"Ba": {"a": 0.072, "b": 0.073, "c": 0.076}, "Si": {"a": 0.052, "b": 0.053, "c": 0.053}, "N": {"a": 0.068, "b": 0.065, "c": 0.072}}}, "structure": {"cell": {"a": 5.784, "b": 6.968, "c": 9.387}, "sites": [["Ba", "2a", 0, 0.1201, 0], ["Ba", "2a", 0, 0.1442, 0.3676], ["Si", "2a", 0, 0.5804, 0.9072], ["Si", "2a", 0, 0.6001, 0.4712], ["Si", "2a", 0, 0.9475, 0.6903], ["Si", "4b", 0.2493, 0.6639, 0.1887], ["N", "2a", 0, 0.4235, 0.6031], ["N", "2a", 0, 0.5818, 0.0973], ["N", "2a", 0, 0.8014, 0.8386], ["N", "2a", 0, 0.8242, 0.5327], ["N", "4b", 0.2383, 0.0947, 0.6982], ["N", "4b", 0.2469, 0.554, 0.3611]], "relaxed_in": "r²SCAN", "starting_structure": "a calculated one from the Materials Project"}, "ground_state": {"method": "r²SCAN", "program": "dft", "energy_above_hull_meV_per_atom": 0, "magnetic_order": "none"}, "notes_on_the_results": {"notes": ["The zone's boundary is listed only where a wave doubles the cell. The softest mode there has 93% of its kinetic energy on Ba, and moves the atoms mostly along c. Ba moves furthest."]}, "run_times": {"this_property": ["r²SCAN single point (30 atoms, 64 k-points): 49 s on 4 vCPUs (AMD EPYC).", "r²SCAN single point, 227 runs: from 11 s (30 atoms, 64 k-points) to 52 s (60 atoms, 32 k-points) on 16 vCPUs (AMD EPYC), summing to 1.9 h.", "r²SCAN DFPT permittivity and Born charges with their ground state (30 atoms, 24 k-points, further k-points of its own for the field's response): 30 s on 16 vCPUs (AMD EPYC).", "phonopy, phonon spectrum and thermal properties from given force constants (30 atoms): 13 s on 4 vCPUs (Intel Xeon).", "phonopy, phonon density of states from given force constants (30 atoms): 2 s on 4 vCPUs (Intel Xeon).", "phonopy, phonon dispersion from given force constants (30 atoms): 2 s on 4 vCPUs (Intel Xeon).", "Together these used 30 vCPU-hours."]}}